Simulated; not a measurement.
{"formula": "Cu(BF4)F", "space_group": "C2/c", "property": "Bader charges", "method": {"name": "r²SCAN+U (U = 3 eV on Cu), with Bader's analysis of the density", "program": "our DFT code", "known_error": "In our tests on over 100 crystals, our DFT code's and VASP's mean charges of an element differed by 0.01 e in the median, and by about 0.3 e at most, in perchlorates, where our DFT code's match a calculation with all the electrons."}, "notes": ["Sites are numbered by element in the order of the structure's list, and are given only where an element's atoms differ by 0.05 e or more.", "A Bader charge is not an oxidation state: in a salt it's usually smaller, and in an alloy it also counts how the atoms share the space.", "Our own script averages the atoms' charges, and gives any maximum of the density on a bond between two like atoms of a non-metal or metalloid to those atoms.", "The remaining notes are on the crystal's structure and ground state.", "In our tests on five chlorides and bromides, the gap in r²SCAN with a U was up to 1.5 eV too narrow. We have tested no fluoride, whose gap may be several eV too narrow.", "r²SCAN+U can choose the wrong magnetic order, or give one to a crystal that really has none."], "caution": "The crystal's structure or ground state is in some doubt; see the notes after the results.", "structure": {"cell": {"a": 6.851, "b": 8.025, "c": 6.832, "beta": 115.12}, "sites": [["Cu", "4a", 0, 0, 0], ["B", "4e", 0, 0.3356, 0.25], ["F", "4e", 0, 0.9122, 0.25], ["F", "8f", 0.0909, 0.2331, 0.1426], ["F", "8f", 0.1609, 0.4345, 0.4006]], "relaxed_in": "r²SCAN+U (U = 3 eV on Cu)", "starting_structure": "a calculated one from the Alexandria database"}, "values": {"mean_charges_e": {"Cu": 1.5, "B": 2.52, "F": -0.81}, "charges_of_unlike_sites_e": {"F1": -0.69, "F2": -0.83, "F3": -0.84}, "mean_basin_volumes_Å3": {"Cu": 9.0, "B": 1.0, "F": 14.5}}, "ground_state": {"method": "r²SCAN+U", "program": "our DFT code", "energy_above_hull_meV_per_atom": 0, "magnetic_order": "antiferromagnetic"}, "notes_on_the_results": {"notes": ["The basins leave out 3% of the cell, where the density is under 0.001 electrons per bohr³.", "The remaining notes are on the crystal's structure and ground state.", "Learned potentials relaxed some other structures of this formula and put them higher, and DFT didn't calculate them, so one may still be lower."]}, "run_times": {"this_property": ["Our DFT code, r²SCAN+U single point with Bader charges (14 atoms, 245 k-points, spin-polarised): 38 s on 16 vCPUs (AMD EPYC)."]}}